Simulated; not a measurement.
{"formula": "Ba2ZnNpO6", "space_group": "Fm-3m", "property": "magnetic ground state among collinear orders", "method": {"name": "r²SCAN+U (U = 1 eV on Np)", "program": "dft", "known_error": "Our tests don't give its error for the magnetic order of a compound of Np or Pu, and it can choose the wrong order, or give one to a crystal that really has none."}, "notes": ["The moments are spins alone, and a site's is that within a sphere whose radius is about 0.4 of its atom's shortest bond.", "The values with spin–orbit coupling rest on a further run, with no atom moved and the spins started along c. All the others leave it out. A small change in an actinide's spin doesn't show that the coupling matters little.", "The moments on neptunium are the spins alone, without the orbital moment, which opposes the spin and is usually as large or larger. The real moments on neptunium, and their order, may be quite different, or they may vanish.", "With spin–orbit coupling a gap in r²SCAN+U is usually too narrow, so it needn't be nearer the real one than the gap without."], "caution": "Some of these results are doubtful; see the notes after them.", "structure": {"cell": {"a": 8.361}, "sites": [["Ba", "8c", 0.25, 0.25, 0.25], ["Zn", "4a", 0, 0, 0], ["Np", "4b", 0.5, 0.5, 0.5], ["O", "24e", 0.2531, 0, 0]], "relaxed_in": "r²SCAN+U (U = 1 eV on Np)", "starting_structure": "a calculated one from the Alexandria database"}, "values": {"magnetic_order": "antiferromagnetic", "kind_of_order_is_decided_in_this_method": true, "net_moment_μB_per_formula_unit": 0.0, "site_moments_μB": {"Np": [1.06, -1.06], "O": [0.04, -0.04]}, "with_spin_orbit": {"sizes_of_spin_moments_μB": {"Np": 0.98}}, "without_it_on_the_same_k_points": {"sizes_of_spin_moments_μB": {"Np": 1.06}}, "list_of_orders": [{"order": "the ground state's order (spins opposed in 2/3 of the Np–Np pairs at 5.91 Å)", "energy_meV_per_magnetic_atom": -3.7}, {"order": "spins opposed in half of the Np–Np pairs at 5.91 Å", "energy_meV_per_magnetic_atom": -3.1}, {"order": "parallel spins", "energy_meV_per_magnetic_atom": 0}, {"order": "no moments", "energy_meV_per_magnetic_atom": 905}]}, "ground_state": {"method": "r²SCAN+U", "program": "dft", "energy_above_hull_meV_per_atom": 0}, "notes_on_the_results": {"notes": ["By their coarse meshes of k-points, the list's energies can be several meV off.", "Spins are opposed in 2/3 of the Np–Np pairs at 5.91 Å and in none at 8.36 Å. The spins form alternating (100) layers, 4.2 Å apart.", "This is the lowest state found from four collinear starts. The list's distances and energies, per Np, are from rougher runs with fewer k-points, on the structure relaxed from parallel spins. With the full k-points, and relaxed only where that promised a gain, this state lies 4.1 meV per Np below parallel spins. Relaxing this order promised next to no gain, so its structure is the one to which the parallel start relaxed. In the list, the state at +905 is a metal.", "The electrons with a U may settle in several states, and this is the lowest that a search found in this cell."]}}